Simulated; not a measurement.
{"formula": "ScPd2Al", "space_group": "Fm-3m", "property": "Bader charges", "method": {"name": "r²SCAN, with Bader's analysis of the density", "program": "our DFT code", "known_error": "In our tests on over 100 crystals, our DFT code's and VASP's mean charges of an element differed by 0.01 e in the median, and by about 0.3 e at most, in perchlorates, where our DFT code's match a calculation with all the electrons."}, "notes": ["A Bader charge is not an oxidation state: in a salt it's usually smaller, and in an alloy it also counts how the atoms share the space.", "Our own script averages the atoms' charges, and gives any maximum of the density on a bond between two like atoms of a non-metal or metalloid to those atoms.", "Electrons between the atoms, as in an electride, count as an atom's unless the density has a maximum there."], "caution": "The crystal's structure or ground state is in some doubt; see the notes after the results.", "structure": {"cell": {"a": 6.342}, "sites": [["Sc", "4a", 0, 0, 0], ["Pd", "8c", 0.25, 0.25, 0.25], ["Al", "4b", 0.5, 0.5, 0.5]], "relaxed_in": "r²SCAN", "starting_structure": "a calculated one from the Materials Project"}, "values": {"mean_charges_e": {"Sc": 1.64, "Pd": -1.44, "Al": 1.24}, "mean_basin_volumes_Å3": {"Sc": 9.9, "Pd": 22.0, "Al": 10.0}}, "ground_state": {"method": "r²SCAN", "program": "our DFT code", "energy_above_hull_meV_per_atom": 0, "magnetic_order": "none"}, "notes_on_the_results": {"notes": ["The remaining notes are on the crystal's structure and ground state.", "Learned potentials relaxed some other structures of this formula and put them higher, and DFT didn't calculate them, so one may still be lower."]}, "run_times": {"this_property": ["Our DFT code, r²SCAN single point with Bader charges (4 atoms, 15×15×15 k-mesh): 5 s on 4 vCPUs (AMD EPYC)."]}}